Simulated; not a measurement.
{"formula": "BaNb2F11", "space_group": "Ibam", "property": "lattice thermal conductivity", "of": {"temperature_K": 300}, "method": {"name": "harmonic phonons by finite displacements in r²SCAN", "program": "Our DFT code for the forces and phonopy 4.13 for the interpolation, with our own scripts for the force constants and sums", "known_error": "In our tests of r²SCAN, 11 of 136 crystals with a measured structure had an imaginary mode, and in 7 crystals whose lowest mode was at 20i to 73i cm⁻¹, VASP's lay within 9 cm⁻¹ of it."}, "notes": ["The electrons are smeared by 0.15 eV, which weakens any anomaly that comes from the Fermi surface.", "The k-points can move a metal's low modes far: in our tests a denser mesh raised one by half in one metal, and made a large imaginary one real in another.", "The spectrum is that of this magnetic state, and weak moments that the real metal lacks could hide an instability.", "The remaining notes are on the crystal's structure and ground state.", "Without a U, r²SCAN can turn an insulating oxide or halide with moments into a metal.", "r²SCAN can give a metal moments that are too large, or that the real one lacks, and can choose the wrong order."], "caution": "Some of these results are doubtful; see the notes after them.", "values": {"conductivity_W_per_m_K": null}, "structure": {"cell": {"a": 7.696, "b": 10.136, "c": 12.106}, "sites": [["Ba", "4a", 0, 0, 0.25], ["Nb", "8j", 0.1287, 0.3211, 0], ["F", "4d", 0.5, 0, 0], ["F", "8j", 0.1379, 0.7161, 0], ["F", "16k", 0.0948, 0.1978, 0.1205], ["F", "16k", 0.247, 0.0769, 0.3896]], "relaxed_in": "r²SCAN", "starting_structure": "a calculated one from the Alexandria database"}, "ground_state": {"method": "r²SCAN", "program": "our DFT code", "energy_above_hull_meV_per_atom": 51, "magnetic_order": "ferromagnetic", "kind_of_order_is_decided_in_this_method": false}, "notes_on_the_results": {"notes": ["No conductivity was calculated, since the Boltzmann equation needs every phonon to be real.", "There are imaginary modes at 5 of the 5 wavevectors that were calculated. The lowest calculated mode is 58i cm⁻¹ at Γ. It has 100% of its kinetic energy on F. F moves furthest. So in r²SCAN the crystal would distort at 0 K, but that functional can invent such a mode in a magnetic metal. In our test it gave a stable ferromagnet (hcp Co) a mode of about 250i cm⁻¹ in two codes, where PBEsol has a real one at 266 cm⁻¹.", "The remaining notes are on the crystal's structure and ground state.", "The magnetic order is undecided, since the lowest states are too close to rank with confidence."]}, "run_times": {"this_property": ["Our DFT code, r²SCAN single point, 216 runs (spin-polarised): from 42 s (28 atoms, 256 k-points) to 18 min (56 atoms, 128 k-points) on 16 vCPUs, summing to 20 h.", "phonopy, phonon spectrum and thermal properties from given force constants (28 atoms): 3 s on 4 vCPUs (AMD EPYC).", "phonopy, phonon density of states from given force constants (28 atoms): 2 s on 4 vCPUs (AMD EPYC).", "Together these used 313 vCPU-hours."]}}